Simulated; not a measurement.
{"material": "amorphous Ta₇₀Si₃₀ oxide", "family": "optical oxide films and glasses", "design": {"base": "Ta", "second": "Si", "second_percent": 30, "third": null, "third_percent": 0, "fourth": null, "fourth_percent": 0}, "nominal_atomic_percent": {"O": 70.15, "Si": 8.96, "Ta": 20.9}, "method": "One cell of this glass, which learned potentials quenched from the melt and DFT then relaxed. One cell's values scatter about the glass's. Springs kept the hot anions from pairing. So fast a quench leaves more disorder than a real glass has, and the composition may really crystallise or unmix. VASP then calculated the cells in r²SCAN+rVV10 at one k-point, without spin. A cell counts as relaxed if no force is over 0.15 eV/Å. A learned potential proposes how the ions follow a strain or a field, and directions in which it slides are pinned. That can leave one cell's modulus a fifth too high. The moduli are Voigt's averages, an upper bound. Neighbours are counted within 1.32 times the cation's usual distance to its three nearest anions, and their means are over the cations. The mean bond length averages each kind of bond's median. The formation energy is from the elements' crystals and molecules, whose runs had their own cutoff and k-meshes, with no correction. The electrons' responses are plain r²SCAN's. The spectrum is of independent electrons on a finer mesh, with the empty bands raised by HSE06's shift. Tauc's line is fitted where α is 30,000 to 200,000 per cm, and no gap is given where it ends well below the cells' lowest transitions. The index is at 633 nm, from ε∞ in a finite field, with that spectrum's dispersion.", "check_against_measurements": {"summary": "Against measurements on dense films and bulk glasses of oxides and oxynitrides, this method's mean error, and its root-mean-square error in a change, were: density 1% low and 5% (45 cases); Young's modulus 18% low and 21% (29 cases); index 1% high and 3% (34 cases); dielectric constant κ 3% low and 37% (76 cases); Tauc gap 13% low and 23% (31 cases, and 1 with no value). Over amorphous materials of all sorts, they were 1% high and 2% for 50 bond lengths, and 1% high and 13% for 53 coordination numbers. No formation energy or thermal conductivity was compared.", "properties": {"density": {"bar": "met", "least_change_taken_as_resolved": "12%"}, "Young's modulus": {"bar": "missed, with an error in a change of 21% (23% among films), against a bar of 11% and 64% for predicting no change", "least_change_taken_as_resolved": "26%"}, "refractive index": {"bar": "missed, with an error in a change of 4.1% among films, against a bar of 3.5% and 19% for predicting no change", "least_change_taken_as_resolved": "7%"}, "dielectric constant κ": {"bar": "missed, with an error in a change of 37% (45% among films), against a bar of 15% and 90% for predicting no change", "least_change_taken_as_resolved": "57%"}, "Tauc gap": {"bar": "missed, with an error in a change of 23%, against a bar of 9% and 39% for predicting no change", "least_change_taken_as_resolved": "26%"}, "mean bond length": {"bar": "missed, with an error in a change of 2.7% among films, against a bar of 2% and 22% for predicting no change", "least_change_taken_as_resolved": "4%"}, "mean coordination number": {"bar": "missed, with an error in a change of 13% (15% among films), against a bar of 10% and 69% for predicting no change", "least_change_taken_as_resolved": "17%"}}}, "atoms_in_the_cell": {"O": 73, "Si": 9, "Ta": 22}, "density_g_per_cm3": 6.024, "youngs_modulus_gpa": 88.773, "mean_coordination": 5.226, "mean_bond_length_angstrom": 1.874, "formation_energy_ev_per_atom": -2.995, "bulk_modulus_gpa": 57.4, "shear_modulus_gpa": 35.731, "failures": [], "structure_from_the_learned_potential": {"cubic_cell_side_angstrom": 11.473, "positions_angstrom": {"O": [[2.055, 6.151, 0.116], [6.337, 11.361, 11.421], [0.286, 6.085, 8.119], [4.42, 7.466, 11.411], [9.729, 4.228, 8.656], [5.142, 1.882, 1.064], [10.201, 5.781, 5.228], [6.42, 5.9, 10.77], [0.071, 11.199, 4.062], [3.764, 11.139, 0.501], [10.358, 3.456, 3.561], [10.713, 3.339, 6.678], [6.124, 10.959, 3.346], [1.359, 2.653, 8.38], [3.827, 3.749, 8.735], [4.658, 6.604, 8.659], [9.849, 5.626, 2.359], [7.429, 10.347, 6.513], [3.173, 3.76, 2.139], [11.102, 8.266, 6.639], [10.573, 0.008, 1.371], [6.657, 7.01, 6.87], [8.896, 5.244, 11.167], [1.001, 10.653, 11.223], [1.657, 8.929, 4.862], [0.304, 7.145, 3.196], [9.766, 3.251, 1.065], [9.529, 8.507, 2.151], [4.057, 4.68, 11.156], [2.998, 6.789, 3.722], [2.517, 8.487, 1.26], [0.588, 4.238, 1.463], [8.833, 10.863, 10.839], [1.54, 9.677, 7.417], [0.16, 4.271, 10.132], [3.157, 10.034, 3.074], [1.669, 0.701, 2.175], [5.132, 8.385, 5.181], [10.256, 11.039, 6.403], [2.326, 2.705, 10.909], [6.949, 3.828, 0.912], [3.429, 1.697, 3.854], [8.328, 2.744, 9.97], [0.9, 2.433, 4.704], [2.355, 8.505, 10.163], [1.401, 4.645, 6.435], [7.189, 6.365, 1.588], [8.957, 11.201, 4.007], [9.307, 6.978, 7.803], [3.744, 1.248, 7.413], [8.131, 10.715, 1.904], [8.259, 7.168, 4.559], [6.41, 4.062, 8.694], [11.11, 10.924, 9.198], [7.318, 1.147, 4.769], [4.559, 1.326, 10.067], [8.039, 4.572, 6.588], [2.466, 11.334, 9.0], [5.404, 8.496, 2.419], [3.396, 6.682, 6.39], [3.828, 4.129, 4.718], [7.493, 1.63, 2.256], [4.275, 9.368, 7.639], [0.619, 9.608, 2.256], [1.167, 4.995, 4.013], [1.743, 11.453, 5.852], [4.253, 10.847, 5.47], [10.44, 8.996, 4.389], [7.146, 8.95, 0.137], [11.308, 8.368, 9.224], [10.719, 1.822, 10.539], [5.584, 3.251, 3.131], [8.13, 1.65, 7.386]], "Si": [[6.342, 2.659, 1.83], [4.945, 0.687, 0.003], [7.54, 0.366, 3.295], [10.884, 7.428, 7.995], [7.618, 10.51, 0.374], [10.567, 4.163, 2.113], [4.004, 3.139, 3.41], [7.455, 5.262, 0.39], [2.79, 7.569, 11.405]], "Ta": [[5.026, 5.056, 9.598], [9.852, 7.176, 3.455], [2.624, 5.46, 5.115], [4.848, 7.709, 6.978], [3.187, 10.957, 7.11], [8.343, 6.376, 6.306], [10.191, 10.253, 2.776], [8.057, 3.325, 8.163], [1.807, 8.178, 3.189], [6.012, 7.703, 0.921], [2.295, 4.218, 0.524], [1.654, 0.936, 4.152], [9.893, 3.637, 10.675], [0.141, 9.889, 5.779], [11.266, 4.155, 5.063], [0.234, 4.174, 8.145], [4.825, 9.83, 4.003], [8.412, 0.231, 6.056], [3.065, 2.08, 9.077], [10.599, 0.067, 10.912], [2.13, 10.613, 1.322], [1.179, 9.784, 9.307]]}}, "structure_relaxed_by_dft": {"cubic_cell_side_angstrom": 11.419, "positions_angstrom": {"O": [[2.033, 6.181, 0.145], [6.275, 11.224, 0.023], [0.396, 6.169, 8.173], [4.402, 7.491, 11.27], [9.954, 4.267, 8.886], [5.048, 1.864, 0.966], [10.122, 5.754, 5.27], [6.411, 5.95, 10.775], [0.029, 11.15, 4.031], [3.674, 11.093, 0.403], [10.234, 3.335, 3.642], [10.668, 3.374, 6.791], [6.085, 10.869, 3.346], [1.481, 2.684, 8.276], [4.029, 3.633, 8.604], [4.661, 6.469, 8.579], [9.649, 5.52, 2.48], [7.362, 10.29, 6.572], [2.873, 3.738, 2.007], [11.025, 8.216, 6.602], [10.496, 0.032, 1.376], [6.648, 6.948, 6.893], [8.946, 5.208, 11.167], [0.914, 10.603, 11.168], [1.595, 8.84, 4.787], [0.212, 7.073, 3.118], [9.421, 3.141, 1.169], [9.41, 8.463, 2.137], [3.949, 4.677, 11.009], [2.953, 6.756, 3.587], [2.48, 8.495, 1.206], [0.201, 4.153, 1.191], [8.799, 10.915, 10.779], [1.517, 9.64, 7.36], [0.599, 4.345, 10.178], [3.092, 10.01, 3.021], [1.583, 0.728, 2.135], [5.127, 8.279, 5.123], [10.191, 10.983, 6.386], [2.485, 2.602, 10.757], [6.856, 3.786, 0.764], [3.365, 1.705, 3.727], [8.758, 2.567, 10.058], [0.882, 2.422, 4.755], [2.305, 8.508, 10.053], [1.372, 4.677, 6.389], [7.188, 6.308, 1.617], [8.866, 11.19, 4.035], [9.29, 6.935, 7.878], [3.813, 1.185, 7.253], [8.104, 10.684, 1.912], [8.168, 7.135, 4.617], [6.654, 3.945, 8.992], [11.081, 11.087, 9.136], [7.214, 1.162, 4.832], [4.673, 1.198, 9.886], [8.116, 4.524, 6.776], [2.46, 11.341, 8.915], [5.356, 8.421, 2.332], [3.381, 6.63, 6.313], [3.709, 4.127, 4.576], [7.332, 1.652, 2.298], [4.278, 9.286, 7.6], [0.545, 9.555, 2.208], [1.051, 4.963, 3.967], [1.72, 11.374, 5.786], [4.188, 10.683, 5.369], [10.332, 8.953, 4.368], [7.213, 8.874, 0.121], [11.158, 8.484, 9.198], [11.113, 1.953, 10.798], [5.395, 3.377, 2.924], [8.183, 1.631, 7.462]], "Si": [[6.228, 2.668, 1.733], [4.914, 0.634, 11.357], [7.442, 0.409, 3.349], [10.848, 7.447, 8.006], [7.623, 10.452, 0.366], [10.282, 4.036, 2.185], [3.823, 3.178, 3.224], [7.477, 5.225, 0.396], [2.778, 7.585, 11.294]], "Ta": [[5.078, 4.951, 9.545], [9.702, 7.151, 3.462], [2.565, 5.488, 4.996], [4.847, 7.625, 6.933], [3.209, 10.855, 7.001], [8.357, 6.314, 6.37], [10.062, 10.223, 2.762], [8.279, 3.258, 8.348], [1.698, 8.128, 3.089], [6.029, 7.619, 0.823], [2.134, 4.204, 0.276], [1.618, 0.936, 4.114], [10.201, 3.696, 10.869], [0.128, 9.845, 5.739], [11.173, 4.118, 5.101], [0.397, 4.238, 8.14], [4.8, 9.668, 3.884], [8.341, 0.231, 6.1], [3.156, 1.973, 8.952], [10.573, 0.211, 10.886], [2.09, 10.587, 1.306], [1.131, 9.832, 9.247]]}}, "run_times": ["melt and quench on the learned potential PET-MAD-S 1.6 (with VASP's single points, to correct its pressure), 6 runs (97 to 104 atoms): 3,472 to 9,896 s each on 4 vCPUs (AMD EPYC, Intel Xeon).", "r²SCAN+rVV10 relaxation in VASP, 6 runs (97 to 104 atoms): 358 to 1,567 s each on 16 vCPUs (AMD EPYC, Intel Xeon).", "r²SCAN response to a field in VASP, 4 runs (97 to 104 atoms): 1,051 to 2,190 s each on 16 vCPUs (AMD EPYC, Intel Xeon).", "r²SCAN+rVV10 force constants in VASP, 4 runs (97 to 104 atoms): 656 to 841 s each on 16 vCPUs (AMD EPYC, Intel Xeon).", "r²SCAN+rVV10 elastic constants in VASP, 6 runs (97 to 104 atoms): 760 to 1,418 s each on 16 vCPUs (AMD EPYC, Intel Xeon).", "HSE06 levels in VASP, 4 runs (97 to 104 atoms): 183 to 288 s each on 16 vCPUs (AMD EPYC, Intel Xeon).", "r²SCAN optical spectrum in VASP, 4 runs (97 to 104 atoms): 427 to 1,349 s each on 16 vCPUs (AMD EPYC, Intel Xeon)."]}